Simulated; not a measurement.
{"series": "Ions by the loss of H from SiH₄₋ₙ(OH)ₙ, in the gas", "what_changes": "the number of H ligands that OH replaces, n", "about": "These values are gathered from the members' own records, and the series may have further members that aren't given here. A pair of members is compared in the methods that have both. The methods disagree on it if two put it in opposite orders, each by more than any stated margin, and it's otherwise too close to tell if one is within that margin. Signs are counted likewise. A percentage is null where the mean size is within the margin. Agreement between methods doesn't show that they're right.", "quantities": [{"quantity": "the threshold at 0 K of dissociative attachment, with the electron on what is lost, in eV", "methods_and_checks": ["A threshold is the least energy that an electron has to bring for the parts at rest, with no barrier or resonance calculated, and a negative one means that the step gives out energy. Single points in PySCF, in a triple-zeta basis with diffuse functions (quadruple zeta for CCSD(T)), on ωB97X-D3(BJ) structures, with a shared spin–orbit shift and, unless the value is vertical, zero-point energy. A member may never have been made. Each ion has the lowest form that any start reached. Other isomers weren't searched for, and may lie lower. Thresholds of attachment aren't checked against measurements."], "members": [{"member": "e⁻ + SiH4 → SiH3 + H⁻", "ωB97M-V": 3.16, "PBE0-D3(BJ)": 3.12, "r²SCAN-D4": 3.03, "B2GP-PLYP-D3(BJ)": 3.31, "CCSD(T)": 3.17}, {"member": "e⁻ + SiH3(OH) → SiH2(OH) + H⁻", "ωB97M-V": 3.19, "PBE0-D3(BJ)": 3.14, "r²SCAN-D4": 3.05, "B2GP-PLYP-D3(BJ)": 3.34, "CCSD(T)": 3.22}, {"member": "e⁻ + SiH2(OH)2 → SiH(OH)2 + H⁻", "ωB97M-V": 3.28, "PBE0-D3(BJ)": 3.22, "r²SCAN-D4": 3.12, "B2GP-PLYP-D3(BJ)": 3.44, "CCSD(T)": 3.33}, {"member": "e⁻ + SiH(OH)3 → Si(OH)3 + H⁻", "ωB97M-V": 3.39, "PBE0-D3(BJ)": 3.32, "r²SCAN-D4": 3.21, "B2GP-PLYP-D3(BJ)": 3.53, "CCSD(T)": 3.43}], "agreement": {"margin": 0.05, "all methods": {"on_each_member's_sign": {"agree": 4, "disagree": 0}, "on_each_pair's_order": {"agree": 5, "disagree": 0, "too_close_to_tell": 1}}, "PBE0-D3(BJ) against ωB97M-V": {"on_each_member's_sign": {"agree": 4, "disagree": 0}, "on_each_pair's_order": {"agree": 5, "disagree": 0, "too_close_to_tell": 1}, "mean_difference": -0.055, "mean_absolute_difference_as_percent_of_the_mean_size": 1.7, "mean_absolute_difference_in_changes_between_members_as_percent_of_their_mean_size": 12.8}, "r²SCAN-D4 against ωB97M-V": {"on_each_member's_sign": {"agree": 4, "disagree": 0}, "on_each_pair's_order": {"agree": 5, "disagree": 0, "too_close_to_tell": 1}, "mean_difference": -0.153, "mean_absolute_difference_as_percent_of_the_mean_size": 4.7, "mean_absolute_difference_in_changes_between_members_as_percent_of_their_mean_size": 21.8}, "B2GP-PLYP-D3(BJ) against ωB97M-V": {"on_each_member's_sign": {"agree": 4, "disagree": 0}, "on_each_pair's_order": {"agree": 5, "disagree": 0, "too_close_to_tell": 1}, "mean_difference": 0.15, "mean_absolute_difference_as_percent_of_the_mean_size": 4.6, "mean_absolute_difference_in_changes_between_members_as_percent_of_their_mean_size": 7.7}, "CCSD(T) against ωB97M-V": {"on_each_member's_sign": {"agree": 4, "disagree": 0}, "on_each_pair's_order": {"agree": 5, "disagree": 0, "too_close_to_tell": 1}, "mean_difference": 0.0325, "mean_absolute_difference_as_percent_of_the_mean_size": 1.0, "mean_absolute_difference_in_changes_between_members_as_percent_of_their_mean_size": 16.7}}}, {"quantity": "the threshold at 0 K of dissociative ionisation, in eV", "methods_and_checks": ["A threshold is the least energy that an electron has to bring for the parts at rest, with no barrier or resonance calculated, and a negative one means that the step gives out energy. Single points in PySCF, in a triple-zeta basis with diffuse functions (quadruple zeta for CCSD(T)), on ωB97X-D3(BJ) structures, with a shared spin–orbit shift and, unless the value is vertical, zero-point energy. A member may never have been made. Each ion has the lowest form that any start reached. Other isomers weren't searched for, and may lie lower. The check that follows covers only the members that are marked as within it. On 16 measured thresholds of dissociative ionisation (of halomethanes, three hydrides and three carbonyls), ωB97M-V is off by a mean of 0.25 eV (2.1%), which passes the limit of 3% that was set beforehand, as do its trends."], "members": [{"member": "e⁻ + SiH4 → SiH3⁺ + H + 2 e⁻", "ωB97M-V": 11.89, "PBE0-D3(BJ)": 11.93, "r²SCAN-D4": 12.05, "B2GP-PLYP-D3(BJ)": 11.83, "CCSD(T)": 11.99}, {"member": "e⁻ + SiH3(OH) → SiH2(OH)⁺ + H + 2 e⁻", "ωB97M-V": 11.12, "PBE0-D3(BJ)": 11.13, "r²SCAN-D4": 11.2, "B2GP-PLYP-D3(BJ)": 11.08, "CCSD(T)": 11.22}, {"member": "e⁻ + SiH2(OH)2 → SiH(OH)2⁺ + H + 2 e⁻", "ωB97M-V": 10.76, "PBE0-D3(BJ)": 10.75, "r²SCAN-D4": 10.79, "B2GP-PLYP-D3(BJ)": 10.73, "CCSD(T)": 10.87}, {"member": "e⁻ + SiH(OH)3 → Si(OH)3⁺ + H + 2 e⁻", "ωB97M-V": 10.75, "PBE0-D3(BJ)": 10.71, "r²SCAN-D4": 10.74, "B2GP-PLYP-D3(BJ)": 10.72, "CCSD(T)": 10.85}], "agreement": {"margin": 0.05, "all methods": {"on_each_member's_sign": {"agree": 4, "disagree": 0}, "on_each_pair's_order": {"agree": 5, "disagree": 0, "too_close_to_tell": 1}}, "PBE0-D3(BJ) against ωB97M-V": {"on_each_member's_sign": {"agree": 4, "disagree": 0}, "on_each_pair's_order": {"agree": 5, "disagree": 0, "too_close_to_tell": 1}, "mean_difference": 0.0, "mean_absolute_difference_as_percent_of_the_mean_size": 0.2, "mean_absolute_difference_in_changes_between_members_as_percent_of_their_mean_size": 6.9}, "r²SCAN-D4 against ωB97M-V": {"on_each_member's_sign": {"agree": 4, "disagree": 0}, "on_each_pair's_order": {"agree": 5, "disagree": 0, "too_close_to_tell": 1}, "mean_difference": 0.065, "mean_absolute_difference_as_percent_of_the_mean_size": 0.6, "mean_absolute_difference_in_changes_between_members_as_percent_of_their_mean_size": 14.8}, "B2GP-PLYP-D3(BJ) against ωB97M-V": {"on_each_member's_sign": {"agree": 4, "disagree": 0}, "on_each_pair's_order": {"agree": 5, "disagree": 0, "too_close_to_tell": 1}, "mean_difference": -0.04, "mean_absolute_difference_as_percent_of_the_mean_size": 0.4, "mean_absolute_difference_in_changes_between_members_as_percent_of_their_mean_size": 2.6}, "CCSD(T) against ωB97M-V": {"on_each_member's_sign": {"agree": 4, "disagree": 0}, "on_each_pair's_order": {"agree": 5, "disagree": 0, "too_close_to_tell": 1}, "mean_difference": 0.103, "mean_absolute_difference_as_percent_of_the_mean_size": 0.9, "mean_absolute_difference_in_changes_between_members_as_percent_of_their_mean_size": 0.8}}}, {"quantity": "the threshold at 0 K of dissociative attachment, with the electron on what remains, in eV", "methods_and_checks": ["A threshold is the least energy that an electron has to bring for the parts at rest, with no barrier or resonance calculated, and a negative one means that the step gives out energy. Single points in PySCF, in a triple-zeta basis with diffuse functions (quadruple zeta for CCSD(T)), on ωB97X-D3(BJ) structures, with a shared spin–orbit shift and, unless the value is vertical, zero-point energy. A member may never have been made. Each ion has the lowest form that any start reached. Other isomers weren't searched for, and may lie lower. Thresholds of attachment aren't checked against measurements."], "members": [{"member": "e⁻ + SiH4 → SiH3⁻ + H", "ωB97M-V": 2.47, "PBE0-D3(BJ)": 2.39, "r²SCAN-D4": 2.44, "B2GP-PLYP-D3(BJ)": 2.57, "CCSD(T)": 2.52}, {"member": "e⁻ + SiH3(OH) → SiH2(OH)⁻ + H", "ωB97M-V": 2.71, "PBE0-D3(BJ)": 2.65, "r²SCAN-D4": 2.73, "B2GP-PLYP-D3(BJ)": 2.81, "CCSD(T)": 2.78}, {"member": "e⁻ + SiH2(OH)2 → SiH(OH)2⁻ + H", "ωB97M-V": 2.84, "PBE0-D3(BJ)": 2.81, "r²SCAN-D4": 2.89, "B2GP-PLYP-D3(BJ)": 2.93, "CCSD(T)": 2.91}, {"member": "e⁻ + SiH(OH)3 → Si(OH)3⁻ + H", "ωB97M-V": 2.71, "PBE0-D3(BJ)": 2.7, "r²SCAN-D4": 2.79, "B2GP-PLYP-D3(BJ)": 2.8, "CCSD(T)": 2.79}], "agreement": {"margin": 0.05, "all methods": {"on_each_member's_sign": {"agree": 4, "disagree": 0}, "on_each_pair's_order": {"agree": 5, "disagree": 0, "too_close_to_tell": 1}}, "PBE0-D3(BJ) against ωB97M-V": {"on_each_member's_sign": {"agree": 4, "disagree": 0}, "on_each_pair's_order": {"agree": 5, "disagree": 0, "too_close_to_tell": 1}, "mean_difference": -0.045, "mean_absolute_difference_as_percent_of_the_mean_size": 1.7, "mean_absolute_difference_in_changes_between_members_as_percent_of_their_mean_size": 21.6}, "r²SCAN-D4 against ωB97M-V": {"on_each_member's_sign": {"agree": 4, "disagree": 0}, "on_each_pair's_order": {"agree": 5, "disagree": 0, "too_close_to_tell": 1}, "mean_difference": 0.03, "mean_absolute_difference_as_percent_of_the_mean_size": 1.7, "mean_absolute_difference_in_changes_between_members_as_percent_of_their_mean_size": 32.4}, "B2GP-PLYP-D3(BJ) against ωB97M-V": {"on_each_member's_sign": {"agree": 4, "disagree": 0}, "on_each_pair's_order": {"agree": 5, "disagree": 0, "too_close_to_tell": 1}, "mean_difference": 0.095, "mean_absolute_difference_as_percent_of_the_mean_size": 3.5, "mean_absolute_difference_in_changes_between_members_as_percent_of_their_mean_size": 3.6}, "CCSD(T) against ωB97M-V": {"on_each_member's_sign": {"agree": 4, "disagree": 0}, "on_each_pair's_order": {"agree": 5, "disagree": 0, "too_close_to_tell": 1}, "mean_difference": 0.0675, "mean_absolute_difference_as_percent_of_the_mean_size": 2.5, "mean_absolute_difference_in_changes_between_members_as_percent_of_their_mean_size": 8.1}}}]}